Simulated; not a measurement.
{"material": "Ca(001) on Ga₂O₃(100) (β-gallia structure)", "family": "metal films on ceramics with which they would react", "design": {"metal": "Ca(001)", "substrate": "Ga2O3(100)"}, "interface": "Ca(001) on Ga₂O₃(100) (β-gallia structure)", "metal_structure": "fcc", "model": "A clean film on a clean face, at 0 K. It is strained to a common cell with at least six of its atoms to a layer, and never to a smaller one or a multiple of that, even where the two lattices match, so it usually meets the face at many different sites. The work of adhesion is the work to part them, or twice the metal's surface energy if that is less. The contact angle follows from it by the Young–Dupré equation.", "method": "r²SCAN+rVV10 with PAW at 450 eV, in the DFT code. The learned potential PET-MAD searched for the face's reconstruction and the film's placing, and DFT relaxed the lowest that it found, with the ceramic's lower half held and the film's outer layers rigid. There is no dipole correction. Each material's crystal and surface energy, and an insulator's band edges, were calculated once beforehand, and aren't among this design's timed runs.", "check_against_measurements": {"summary": "This method failed its check. On 45 pairs that would react, changes in the work of adhesion were 1.3 J/m² from those of liquid drops, mostly read at second hand, where 0.45 was allowed and predicting none gives 0.94. Under half of the large changes had the right sign. The drops' works were divided by 0.78, for temperature. A real drop lies on the products of its reaction, while this film lies on the unreacted crystal. The angle was not scored, and the height and any barrier are unchecked.", "properties": {}}, "warnings": ["A barrier below about 1 eV may be no barrier at all, since r²SCAN's Fermi level stops near its own conduction edge, which lies up to 0.8 eV below HSE06's."], "caution": "Some of these results are doubtful; see the notes after them.", "work_of_adhesion_J_per_m2": 1.1, "work_to_part_J_per_m2": 1.54, "work_to_part_before_sides_relax_J_per_m2": 3.9, "work_to_part_by_PET_MAD_J_per_m2": 1.45, "given_back_as_sides_relax_J_per_m2": {"film": 0.19, "ceramic": 2.17}, "contact_angle_degrees": 0, "metal_surface_energy_J_per_m2": 0.55, "ceramic_surface_energy_mean_of_both_faces_J_per_m2": 0.88, "first_layer_above_highest_ceramic_atom_angstrom": 1.07, "first_layer_to_nearest_ceramic_atom": {"Ca–O": {"least_angstrom": 2.21, "mean_angstrom": 2.31, "film_atoms": 6, "film_atoms_near_the_least": 6, "near_means_within_angstrom": 0.35}, "Ca–Ga": {"least_angstrom": 2.91, "mean_angstrom": 3.04, "film_atoms": 6, "film_atoms_near_the_least": 6, "near_means_within_angstrom": 0.35}}, "in_the_top_angstrom_of_a_cell_of_the_bare_face": "2 O and 2 Ga", "area_angstrom2": 87.8, "film_principal_strains": [0.0181, -0.0656], "angle_as_laid_between_film_shortest_in_plane_bond_and_face_shortest_repeat_degrees": 15.3, "k_mesh": [3, 3, 1], "electron_barrier_with_HSE06_edges_eV": -0.32, "ceramic_HSE06_gap_on_its_mesh_eV": 4.26, "barrier_range_over_the_middle_atoms_eV": 0.87, "barrier_definition": "The bulk's HSE06 conduction edge, lined up on the electrostatic potential at the slab's middle atoms, less the slab's r²SCAN+rVV10 Fermi level. The range is the span of those atoms' line-ups. That span is between single sites of a thin, relaxed slab, and isn't the mean's error. In 173 test designs the innermost atoms alone moved the mean by at most about 0.25 eV.", "bulk_HSE06_and_r2SCAN_edges_seconds_on_16_CPUs": 66, "crystals": ["Ga₂O₃ is indexed in C2/m, with a = 12.210 Å, b = 3.032 Å, c = 5.794 Å, β = 103.8°, as DFT relaxed it."], "structure_relaxed_by_PET_MAD": {"cell_angstrom": [[-6.065, 5.794, 0.0], [-9.097, -5.794, 0.0], [0.0, 0.0, 31.949]], "elements": ["O", "O", "O", "O", "O", "O", "O", "O", "O", "O", "Ga", "Ga", "Ga", "Ga", "Ga", "Ga", "Ga", "Ga", "Ga", "Ga", "O", "O", "O", "O", "O", "O", "O", "O", "O", "O", "Ga", "Ga", "Ga", "Ga", "Ga", "Ga", "Ga", "Ga", "Ga", "Ga", "O", "O", "O", "O", "O", "O", "O", "O", "O", "O", "O", "O", "O", "O", "O", "O", "O", "O", "O", "O", "Ga", "Ga", "Ga", "Ga", "Ga", "Ga", "Ga", "Ga", "Ga", "Ga", "O", "O", "O", "O", "O", "O", "O", "O", "O", "O", "Ga", "Ga", "Ga", "Ga", "Ga", "Ga", "Ga", "Ga", "Ga", "Ga", "O", "O", "O", "O", "O", "O", "O", "O", "O", "O", "Ca", "Ca", "Ca", "Ca", "Ca", "Ca", "Ca", "Ca", "Ca", "Ca", "Ca", "Ca", "Ca", "Ca", "Ca", "Ca", "Ca", "Ca", "Ca", "Ca", "Ca", "Ca", "Ca", "Ca"], "positions_angstrom": [[-6.066, -0.172, 5.5], [-3.034, -0.172, 5.5], [-6.066, 5.622, 5.5], [-12.13, -0.172, 5.5], [-9.098, -0.172, 5.5], [-6.063, -2.681, 5.521], [-9.095, 3.113, 5.521], [-6.063, 3.113, 5.521], [-12.127, -2.681, 5.521], [-9.095, -2.681, 5.521], [-4.549, -1.424, 5.765], [-7.582, 4.37, 5.765], [-13.646, -1.424, 5.765], [-10.614, -1.424, 5.765], [-7.582, -1.424, 5.765], [-12.128, 1.465, 6.404], [-9.096, 1.465, 6.404], [-6.063, 1.465, 6.404], [-3.031, 1.465, 6.404], [-9.096, -4.329, 6.404], [-10.612, 1.456, 7.475], [-7.58, 1.456, 7.475], [-4.548, 1.456, 7.475], [-10.612, -4.338, 7.475], [-7.58, -4.338, 7.475], [-4.548, -1.391, 7.658], [-7.58, 4.403, 7.658], [-13.644, -1.391, 7.658], [-10.612, -1.391, 7.658], [-7.58, -1.391, 7.658], [-6.064, -1.428, 8.669], [-3.032, -1.428, 8.669], [-6.064, 4.366, 8.669], [-12.128, -1.428, 8.669], [-9.096, -1.428, 8.669], [-10.613, 1.556, 9.451], [-7.581, 1.556, 9.451], [-4.548, 1.556, 9.451], [-10.613, -4.239, 9.451], [-7.581, -4.239, 9.451], [-6.064, -3.031, 9.529], [-9.097, 2.764, 9.529], [-6.064, 2.764, 9.529], [-3.032, 2.764, 9.529], [-9.097, -3.031, 9.529], [-12.129, 0.158, 9.618], [-9.097, 0.158, 9.618], [-6.064, 0.158, 9.618], [-3.032, 0.158, 9.618], [-9.097, -5.636, 9.618], [-10.562, 1.349, 11.548], [-7.597, 1.35, 11.542], [-4.585, 1.309, 11.474], [-1.506, 1.301, 11.454], [-7.566, -4.475, 11.485], [-4.586, -1.267, 11.64], [-7.588, 4.478, 11.569], [-13.635, -1.246, 11.554], [-10.57, -1.192, 11.616], [-7.6, -1.236, 11.602], [-6.096, -0.033, 11.624], [-3.038, -0.1, 11.546], [-6.083, 5.702, 11.581], [-12.123, -0.029, 11.623], [-9.072, 0.006, 11.644], [-4.452, -2.865, 12.505], [-7.558, 2.921, 12.548], [-4.564, 2.921, 12.354], [-10.586, -2.867, 12.296], [-7.544, -2.87, 12.376], [-6.046, -2.96, 13.481], [-9.047, 3.022, 13.653], [-5.987, 2.894, 13.531], [-3.004, 2.929, 13.355], [-9.094, -2.945, 13.394], [-12.135, 0.062, 13.615], [-9.028, 0.149, 13.896], [-6.2, 0.032, 13.662], [-3.069, 0.104, 13.46], [-9.154, -5.858, 13.575], [-10.647, 0.053, 14.724], [-7.522, -0.089, 14.973], [-4.579, -0.024, 14.453], [-1.608, 0.11, 14.53], [-13.686, -0.033, 14.598], [-6.033, -2.905, 15.332], [-8.886, 3.192, 15.728], [-5.917, 2.89, 15.525], [-12.103, -2.915, 15.198], [-9.154, -3.038, 15.242], [-4.73, -1.536, 15.645], [-8.166, 4.987, 16.04], [-4.284, 4.23, 15.688], [-10.597, -1.574, 15.715], [-7.662, -1.955, 15.628], [-11.329, 1.293, 16.039], [-6.904, 0.29, 16.7], [-4.355, 1.512, 15.57], [-10.677, -4.09, 15.575], [-8.117, -4.576, 15.872], [-15.742, 0.27, 17.391], [-12.03, -0.722, 17.441], [-14.072, 4.445, 17.877], [-19.77, -3.477, 18.044], [-16.397, -3.731, 17.957], [-19.624, 0.092, 17.366], [-16.776, 2.404, 20.637], [-13.234, 1.485, 20.737], [-9.646, 0.4, 20.923], [-21.203, -0.456, 20.928], [-17.713, -1.431, 20.794], [-14.145, -2.33, 20.688], [-15.449, 0.008, 23.674], [-11.911, -0.958, 23.674], [-14.438, 3.87, 23.674], [-19.997, -2.889, 23.674], [-16.459, -3.855, 23.674], [-18.986, 0.973, 23.674], [-16.712, 2.422, 26.449], [-13.174, 1.456, 26.449], [-9.637, 0.49, 26.449], [-21.26, -0.475, 26.449], [-17.723, -1.441, 26.449], [-14.185, -2.407, 26.449]]}, "structure_relaxed_by_DFT": {"cell_angstrom": [[-6.065, 5.794, 0.0], [-9.097, -5.794, 0.0], [0.0, 0.0, 31.949]], "elements": ["O", "O", "O", "O", "O", "O", "O", "O", "O", "O", "Ga", "Ga", "Ga", "Ga", "Ga", "Ga", "Ga", "Ga", "Ga", "Ga", "O", "O", "O", "O", "O", "O", "O", "O", "O", "O", "Ga", "Ga", "Ga", "Ga", "Ga", "Ga", "Ga", "Ga", "Ga", "Ga", "O", "O", "O", "O", "O", "O", "O", "O", "O", "O", "O", "O", "O", "O", "O", "O", "O", "O", "O", "O", "Ga", "Ga", "Ga", "Ga", "Ga", "Ga", "Ga", "Ga", "Ga", "Ga", "O", "O", "O", "O", "O", "O", "O", "O", "O", "O", "Ga", "Ga", "Ga", "Ga", "Ga", "Ga", "Ga", "Ga", "Ga", "Ga", "O", "O", "O", "O", "O", "O", "O", "O", "O", "O", "Ca", "Ca", "Ca", "Ca", "Ca", "Ca", "Ca", "Ca", "Ca", "Ca", "Ca", "Ca", "Ca", "Ca", "Ca", "Ca", "Ca", "Ca", "Ca", "Ca", "Ca", "Ca", "Ca", "Ca"], "positions_angstrom": [[-6.066, -0.172, 5.5], [-3.034, -0.172, 5.5], [-6.066, 5.622, 5.5], [-12.13, -0.172, 5.5], [-9.098, -0.172, 5.5], [-6.063, -2.681, 5.521], [-9.095, 3.113, 5.521], [-6.063, 3.113, 5.521], [-12.127, -2.681, 5.521], [-9.095, -2.681, 5.521], [-4.549, -1.424, 5.765], [-7.582, 4.37, 5.765], [-13.646, -1.424, 5.765], [-10.614, -1.424, 5.765], [-7.582, -1.424, 5.765], [-12.128, 1.465, 6.404], [-9.096, 1.465, 6.404], [-6.063, 1.465, 6.404], [-3.031, 1.465, 6.404], [-9.096, -4.329, 6.404], [-10.612, 1.456, 7.475], [-7.58, 1.456, 7.475], [-4.548, 1.456, 7.475], [-10.612, -4.338, 7.475], [-7.58, -4.338, 7.475], [-4.548, -1.391, 7.658], [-7.58, 4.403, 7.658], [-13.644, -1.391, 7.658], [-10.612, -1.391, 7.658], [-7.58, -1.391, 7.658], [-6.064, -1.428, 8.669], [-3.032, -1.428, 8.669], [-6.064, 4.366, 8.669], [-12.128, -1.428, 8.669], [-9.096, -1.428, 8.669], [-10.613, 1.556, 9.451], [-7.581, 1.556, 9.451], [-4.548, 1.556, 9.451], [-10.613, -4.239, 9.451], [-7.581, -4.239, 9.451], [-6.064, -3.031, 9.529], [-9.097, 2.764, 9.529], [-6.064, 2.764, 9.529], [-3.032, 2.764, 9.529], [-9.097, -3.031, 9.529], [-12.129, 0.158, 9.618], [-9.097, 0.158, 9.618], [-6.064, 0.158, 9.618], [-3.032, 0.158, 9.618], [-9.097, -5.636, 9.618], [-10.578, 1.358, 11.511], [-7.596, 1.351, 11.494], [-4.582, 1.311, 11.435], [-1.509, 1.303, 11.423], [-7.57, -4.466, 11.459], [-4.593, -1.283, 11.596], [-7.588, 4.476, 11.525], [-13.64, -1.253, 11.502], [-10.582, -1.204, 11.556], [-7.604, -1.253, 11.564], [-6.102, -0.047, 11.631], [-3.046, -0.117, 11.552], [-6.083, 5.7, 11.59], [-12.127, -0.033, 11.629], [-9.08, -0.002, 11.686], [-4.46, -2.867, 12.52], [-7.56, 2.919, 12.528], [-4.572, 2.923, 12.337], [-10.587, -2.862, 12.28], [-7.531, -2.869, 12.394], [-6.044, -2.955, 13.503], [-9.039, 3.011, 13.628], [-5.991, 2.888, 13.503], [-3.009, 2.928, 13.315], [-9.101, -2.949, 13.368], [-12.151, 0.062, 13.573], [-9.061, 0.14, 13.783], [-6.208, 0.042, 13.604], [-3.086, 0.098, 13.434], [-9.164, -5.867, 13.546], [-10.658, 0.073, 14.696], [-7.557, -0.063, 14.899], [-4.602, -0.01, 14.438], [-1.618, 0.133, 14.502], [-13.69, -0.013, 14.584], [-6.03, -2.869, 15.383], [-8.791, 3.216, 15.74], [-5.922, 2.899, 15.514], [-12.112, -2.898, 15.165], [-9.178, -3.001, 15.234], [-4.699, -1.5, 15.593], [-8.185, 5.058, 16.031], [-4.297, 4.24, 15.637], [-10.623, -1.576, 15.63], [-7.686, -1.908, 15.545], [-11.306, 1.28, 16.0], [-6.921, 0.331, 16.595], [-4.393, 1.54, 15.509], [-10.694, -4.076, 15.504], [-8.141, -4.549, 15.818], [-15.721, 0.325, 17.38], [-11.992, -0.883, 17.485], [-13.951, 4.442, 17.806], [-19.769, -3.538, 17.994], [-16.33, -3.757, 17.968], [-19.429, 0.079, 17.328], [-16.754, 2.416, 20.553], [-13.228, 1.482, 20.69], [-9.639, 0.357, 20.858], [-21.167, -0.47, 20.871], [-17.697, -1.427, 20.744], [-14.129, -2.316, 20.669], [-15.45, 0.005, 23.621], [-11.912, -0.961, 23.621], [-14.439, 3.868, 23.621], [-19.998, -2.892, 23.621], [-16.46, -3.858, 23.621], [-18.987, 0.97, 23.621], [-16.713, 2.419, 26.395], [-13.176, 1.453, 26.395], [-9.638, 0.488, 26.395], [-21.262, -0.478, 26.395], [-17.724, -1.444, 26.395], [-14.186, -2.41, 26.395]]}, "work_of_adhesion_is_capped": "The calculated work to part is larger than the metal's own work of cohesion, so the work of adhesion is the latter. The work to part is the interface's, and a margin of under about 0.1 J/m² doesn't settle which would break first.", "notes_on_the_results": {"known_limit": "The size of a negative barrier is unsure. Such a value says only that this method finds no barrier, with r²SCAN+rVV10's Fermi level above even HSE06's bulk conduction edge. Electrons can then enter the ceramic and bend its bands over 1 to 3 nm, so the value depends on the depth at which it's read, which here is the middle of a thin slab. On TiO₂ and titanates, and less so on NaTaO₃ and WO₃, a negative value may come more from the line-up than from bending, as it depends on which atoms place the edge. Which atoms place the edge correctly wasn't established.", "warnings": ["The first layer's atoms have moved sideways against one another by 0.6 Å in rms, so that layer has turned or rearranged under the rest of the film, and the results are for that structure. In PET-MAD this placing takes 1.45 J/m² to part, against a median of 1.44 for all 16.", "The ceramic's top, from which the height is taken, is at its highest O, and 1.06 Å above the bare face's. Of the atoms in its outer 1 Å, 6 of 10 O have risen by 0.12 to 1.06 Å, 4 of 10 Ga have risen by 0.11 to 0.47 Å and 3 of 10 Ga have sunk by 0.10 to 0.21 Å. The rest have kept their heights within 0.1 Å.", "By PET-MAD's energies of known phases, these two would react, by 1.18 eV an atom. This is their contact before any new phase has grown."]}, "run_times": ["search of a film's placings with PET-MAD (124 atoms): 222 s on 16 vCPUs (AMD EPYC).", "r²SCAN+rVV10 relaxation of a slab, 6 runs (24 to 124 atoms): 21 to 1,253 s each on 16 vCPUs (AMD EPYC, Intel Xeon).", "r²SCAN+rVV10 levels of a slab (124 atoms): 175 s on 16 vCPUs (Intel Xeon)."]}